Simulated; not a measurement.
{"formula": "La3Co2", "space_group": "R-3c", "property": "magnetic ground state among collinear orders", "method": {"name": "r²SCAN", "program": "dft", "known_error": "On metals of V to Ni other than oxides and halides in our tests, it told rightly whether a magnet has a net moment or is an antiferromagnet in 82 of 96, made strong magnets' net moments 14% too large on average, and gave moments to 13 of 22 that have no magnetic order. Its competing phases and elements may have used any of our builds. Put on one zero, their energies agreed within 0.13 meV per atom in nine of ten, but about one magnetic run in fifty ended in another state."}, "notes": ["r²SCAN puts the magnetic metals Cr, Fe and Co too low in energy beside many of their compounds, so one that has been made can seem unstable, most of all where that element is among its competing phases."], "structure": {"cell": {"a": 6.981, "c": 19.029}, "sites": [["La", "18e", 0.3321, 0, 0.25], ["Co", "12c", 0, 0, 0.1771]], "relaxed_in": "r²SCAN", "starting_structure": "a calculated one from the Open Quantum Materials Database"}, "values": {"magnetic_order": "none", "kind_of_order_is_decided_in_this_method": true, "net_moment_μB_per_formula_unit": 0.0}, "ground_state": {"method": "r²SCAN", "program": "dft", "energy_above_hull_meV_per_atom": 153}, "notes_on_the_results": {"notes": ["Another structure of this formula, one built by analogy in space group Pnnm, lies 43 meV per atom below the crystal.", "No lower state came from starting with parallel or opposed spins."]}}